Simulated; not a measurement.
{"formula": "Al4SnSe7", "space_group": "Pmn2_1", "property": "Mössbauer parameters", "of": {"nucleus": "119Sn"}, "method": {"name": "r²SCAN+rVV10", "program": "dft", "known_error": "In our tests its isomer shifts missed 27 measured ones by 0.12 mm/s on average, and its splittings were typically a quarter off, and too large for tin(II)."}, "notes": ["The parameters are for atoms at rest. Velocities are for the γ ray of 23.87 keV. The splitting has the sign of eQVzz, for the excited level's tabulated quadrupole moment Q of −132 mb (Stone, IAEA, INDC(NDS)-0833, 2021).", "The isomer shift is against CaSnO₃ or SnO₂, from the density at the nucleus by a straight line that is fitted to the measured shifts of 27 sites. How well it ranks similar crystals hasn't been tested.", "Spin–orbit coupling is left out, which can move the gradients at and beside Sn. In our tests it moved some heavy elements' by next to nothing, and Bi's in Bi₂Se₃ by over half.", "The remaining notes are on the crystal's structure and ground state.", "The crystal lies 19 meV per atom above another structure of this formula, one built by analogy with a form of Ga₄SnSe₇, in space group Pc.", "The gap in r²SCAN+rVV10 is typically 20 to 30% too narrow, by our tests."], "structure": {"cell": {"a": 15.427, "b": 6.623, "c": 6.251}, "sites": [["Al", "4b", 0.1236, 0.1591, 0], ["Al", "4b", 0.2464, 0.6798, 0.0075], ["Sn", "2a", 0, 0.4758, 0.5405], ["Se", "2a", 0, 0.3591, 0.1001], ["Se", "4b", 0.1187, 0.1688, 0.6123], ["Se", "4b", 0.1191, 0.8287, 0.1267], ["Se", "4b", 0.2452, 0.6709, 0.6176]], "relaxed_in": "r²SCAN+rVV10", "starting_structure": "a calculated one from the Alexandria database"}, "values": {"sites": {"Sn": {"isomer_shift_mm_per_s": 3.5, "quadrupole_splitting_mm_per_s": 1.18, "Vzz_1e21_V_per_m2": -13.4, "asymmetry": 0.63, "Vzz_axis": "at 44° to its shortest bond (to Se)"}}}, "ground_state": {"method": "r²SCAN+rVV10", "program": "dft", "energy_above_hull_meV_per_atom": 19, "magnetic_order": "none"}, "notes_on_the_results": {"notes": ["By Löwdin's projections, Sn's valence shell holds 1.87 s and 1.63 p electrons, of which the p orbital along the axis of Vzz holds 0.66 electrons, and the two across it 0.48 each on average. These counts move charge from anions to cations, so they compare only between sites with like neighbours, and to about 0.03 electron. In our tests an imbalance of under 0.2 electron followed the gradient poorly. In a few test crystals an s electron was worth about +3.6 mm/s of shift, and a p electron −0.4."]}, "run_times": {"this_property": ["r²SCAN+rVV10 single point with electric field gradients (24 atoms, 60 k-points): 27 s on 16 vCPUs (AMD EPYC).", "r²SCAN+rVV10 single point (24 atoms, 60 k-points): 50 s on 16 vCPUs (AMD EPYC).", "Together these used 21 vCPU-minutes."]}}